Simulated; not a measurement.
{"formula": "Gd2O3", "space_group": "P-3m1", "property": "core-level binding energy in X-ray photoemission", "of": {"line": "Gd 3d5/2"}, "method": {"name": "HSE06 without the valence electrons' spin–orbit coupling, with a core electron taken out of one atom in a supercell of 60 atoms, and the valence electrons relaxed (ΔSCF), but with at most seven electrons in that atom's 4f shell", "program": "The DFT code for the core holes, with the earlier builds' PAW data, and the DFT code for the rest", "known_error": "In our tests without moments, this calculation in HSE06 put 15 measured lines of elements past Ti too low by 0.4 to 2.8 eV. From a many-body calculation of the free atom, the DFT code estimates that HSE06 puts this level 5.1 eV (0.43%) too low, which isn't added."}, "notes": ["The spins were started in the crystal's antiferromagnetic order. The calculated moment on Gd, if it is real, would split the line into a multiplet. The hole's spin is lined up with it in the cheaper way, and only that one energy is given. Whether the hole leaves its atom in the same spin state isn't checked.", "The hole leaves the supercell charged. The DFT code adds 0.42 eV for its periodic images, with the electrons' permittivity of 4.9 to 5.1 that it gives in PBEsol.", "Counted from the valence band's top, an energy tells as much of that top as of the atom's charge, and a spectrum that is counted from the Fermi level would lie higher.", "A real line of Gd is often split, since a hole can change the filling of the f shell or couple to it, and this gives only one energy for it.", "The energies are the calculation's own, with no measured line to set their scale. In the supercell, the DFT code's search for a lower state of the electrons was off. Satellites, vibrations and surfaces are left out.", "The remaining notes are on the crystal's structure and ground state.", "A real form can lie above another if it is made at high pressure or temperature. DFT can also misrank two forms, as r²SCAN puts rutile above anatase, and hcp Co above bcc.", "The gap in r²SCAN is typically 20 to 30% too narrow, by our tests.", "r²SCAN can choose the wrong magnetic order, or give one to a crystal that really has none."], "caution": "The crystal's structure or ground state is in some doubt; see the notes after the results.", "structure": {"cell": {"a": 3.726, "c": 5.902}, "sites": [["Gd", "2d", "1/3", "2/3", 0.2481], ["O", "1a", 0, 0, 0], ["O", "2d", "1/3", "2/3", 0.6457]], "relaxed_in": "r²SCAN", "starting_structure": "a calculated one from the Materials Project"}, "values": {"binding_energy_from_the_valence_band_top_eV": 1179.61, "counted_from": "the valence band's top"}, "ground_state": {"method": "r²SCAN", "program": "dft", "energy_above_hull_meV_per_atom": 30, "magnetic_order": "antiferromagnetic"}, "notes_on_the_results": {"notes": ["The 4f shell of the atom with the hole is limited to the seven electrons of Gd³⁺, as in the final state of the main line. The hole would otherwise draw in more. The limit also keeps the empty 4f orbitals out of ordinary bonding, which may make the energy a little too high.", "The same calculation in plain r²SCAN gives 1184.19 eV. Part of that difference is the core's own, and alike in all of the element's crystals.", "The remaining notes are on the crystal's structure and ground state.", "The crystal lies 30 meV per atom above another structure of this formula, a measured one (COD 4004084) in space group Ia-3."]}, "run_times": {"this_property": ["HSE06 single point (10 atoms, 48 k-points, spin-polarised): 16 s on 16 vCPUs (AMD EPYC).", "PBEsol DFPT permittivity and Born charges with their ground state (10 atoms, 60 k-points, 240-point k-mesh for the field's response in a reduced basis, spin-polarised): 2.5 min on 16 vCPUs (AMD EPYC).", "pydefect, image-charge correction: 1 s on 4 vCPUs (AMD EPYC).", "r²SCAN single point (10 atoms, 54 k-points, spin-polarised): 23 s on 4 vCPUs (AMD EPYC).", "HSE06 ΔSCF core-level binding energy from a ground state and a core-hole run (60 atoms, 9 k-points, spin-polarised): 13 min on 16 vCPUs (Intel Xeon).", "r²SCAN ΔSCF core-level binding energy from a ground state and a core-hole run (60 atoms, 9 k-points, spin-polarised): 69 s on 16 vCPUs (Intel Xeon).", "Together these used 4.4 vCPU-hours."]}}